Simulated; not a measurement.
{"property": "core-level binding energies and their shifts (XPS)", "surface": "Ru(0001), with a full layer of H in fcc hollows", "species": "F (fluorine atom), adsorbed whole. It is bonded to 1 Ru of the surface.", "structure_from": "r²SCAN+rVV10 in our DFT code relaxed it, after a search with a learned potential. It's the lowest structure found in which the adsorbate stays whole, but the search also met a lower product of a reaction. In that functional it lies at -2.86 eV from the clean slab and the free adsorbate.", "series": ["Core levels after adsorption of single atoms on Ru(0001), with a full layer of H in fcc hollows, changing the element", "Core levels after adsorption of the radicals CH3, NH2, OH and F on Ru(0001), with a full layer of H in fcc hollows, changing the element", "Core levels after adsorption of F on Ru(0001), changing how the surface is ended"], "slab": "The slab was cut from the bulk crystal, with 4 atomic layers. The lowest 2 are held at the bulk's places. Here its cell has 64 Ru, 16 H and F in all, on 1.01 nm², which makes 0.99 of the added species per nm².", "definition": "A binding energy is the energy that takes one electron out of that atom's core shell, with the other electrons relaxed and the nuclei held, as in the main line of an X-ray photoelectron spectrum (XPS). It counts from the Fermi level. For a shift from a gas, the clean face's work function is added. A shift is this line less the other, so that a positive one is a higher binding energy. Its initial-state part is the change in the depth of the shell's Kohn–Sham level without a hole, and its final-state part is the rest, which is negative where the hole is better screened. Satellites, multiplets and vibrations are left out.", "method": "Plane-wave PAW DFT in VASP 6.6.1, in r²SCAN, RPBE and PBEsol, all on that one structure, with a cutoff of 450 eV, real-space projectors, Gaussian smearing of 0.15 eV, a shifted 3×3 mesh, and the Coulomb kernel cut off across the vacuum. The PAW files are Ru, H and F. Each energy is the difference of two self-consistent total energies, with and without the hole (ΔSCF). The hole is spherical and has no spin, and the rest of the core is frozen. The runs have no spin. The electron goes to the Fermi level. Our own classical correction, for a charge and its mirror image with the calculated dipole, takes out the repulsion of the hole's periodic images. Charges are Bader's, from critic2, and count the hole's own. They're only a rough guide to a shift, since a hole makes its atom's basin swell, and the border between two atoms of one element moves easily. So a species' gain of Bader electrons overstates what the hole draws from the slab, most of all where its atom is bonded to the surface. A bond here is a distance within about 0.4 Å of the sum of two covalent radii.", "scale": "The calculation gives only differences, so each functional is made to match one measured line of each element, which no shift depends on: F 1s at 694.31 eV in HF gas (as given by Beach, 1985); Ru 3d5/2 at 280 eV from the Fermi level in ruthenium (as given by the X-Ray Data Booklet).", "known_errors": "Our lab check was on faces of metals, clean and with atoms or small molecules. r²SCAN missed 19 measured shifts of the substrate's own top atoms by 0.07 eV on average, or 20% of their mean size (RPBE by 0.06 eV and PBEsol by 0.06 eV), and by 0.1 at most, and had the right sign in 15 of the 15 of 0.2 eV or more. It missed 34 binding energies by 0.20 eV on average, or 0.05% (RPBE by 0.26 eV and PBEsol by 0.27 eV), and by 0.7 at most. In a change of those from one species or surface to another it missed by 0.29 eV, or 23% of the changes' mean size. That met our own marks. It had no case like this one, with such a species on this sort of substrate, so these values' errors may be larger. On the molecules by which we chose the PAW files, r²SCAN's shifts differed on average from those of all-electron PySCF, whose whole core relaxes, by 0.03 eV for F (3%; 8 molecules; 0.01 eV in the final-state part alone) and 0.34 eV for Ru (5%; 3 molecules; 0.07 eV in the final-state part alone). In tests on Al, Cu or Ru, a line moved by 0.02 eV on average and 0.07 at most with the holes twice as far apart, at the same coverage (6 holes, in PBEsol); by 0.01 eV on average and 0.02 at most with a finer k-mesh (6 holes, in PBEsol); by 0.04 eV on average and 0.14 at most with a cutoff of 600 eV and exact projectors (6 holes, in r²SCAN). At the top of a tall species the holes' distance moved one by 0.11 eV. No thicker slab of a metal was tested. No shift of a surface species from a free molecule was checked against measurements, and such a one also has the error of the face's vacuum level. The lines are for this coverage, and include the field of the species in the other cells. In three PBEsol tests outside metals, a quarter of the coverage moved a line by 0.14 to 0.37 eV, or 14 to 27% of the species' change to the vacuum level. A line also depends on its structure: bonds 0.02 Å shorter moved one molecule's Hf 4f by 0.22 eV.", "substrate": {"about": "Its own lines are of a hole in a supercell of 96 atoms of the bulk crystal, at the slab's calculated lattice. The scales' crystals have lattices of their own, so even a pure metal's line can differ a little from the one that sets its scale.", "binding_energy_eV": {"Ru 3d5/2": {"r²SCAN": 279.99, "RPBE": 280.0, "PBEsol": 279.99}}, "clean_face's_work_function_eV": {"r²SCAN": 5.0, "RPBE": 4.84, "PBEsol": 5.03}, "work_function_with_the_species_in_r²SCAN_eV": 5.51}, "lines": [{"line": "F 1s", "atom": "F1", "which_is": "F, bonded to Ru of the surface", "atoms_like_it_with_itself": 1, "bond_lengths_ang": {"surface Ru": [1.99]}, "height_over_the_clean_face's_outermost_heavy_atom_ang": 2.0, "binding_energy_eV": {"r²SCAN": 681.37, "RPBE": 681.48, "PBEsol": 681.63}, "shifts": [{"from": "free HF's F bonded to H", "eV": {"r²SCAN": -7.94, "RPBE": -7.99, "PBEsol": -7.65}, "initial-state_part_in_r²SCAN_eV": -2.07, "final-state_part_in_r²SCAN_eV": -5.87}], "in_r²SCAN": {"bader_charge_without_and_with_the_hole_e": [-0.62, -0.02], "species'_gain_of_bader_electrons_with_the_hole": 0.4, "correction_for_the_hole's_images_already_included_eV": -0.02}}, {"line": "Ru 3d5/2", "atom": "Ru2", "which_is": "surface Ru bonded to 9 Ru, and to F of the species", "atoms_like_it_with_itself": 1, "bond_lengths_ang": {"Ru": "2.63 to 2.71", "species F": [1.99]}, "height_over_the_clean_face's_outermost_heavy_atom_ang": 0.0, "binding_energy_eV": {"r²SCAN": 280.27, "RPBE": 280.26, "PBEsol": 280.26}, "shifts": [{"from": "the substrate's own line", "eV": {"r²SCAN": 0.27, "RPBE": 0.27, "PBEsol": 0.27}, "initial-state_part_in_r²SCAN_eV": 0.38, "final-state_part_in_r²SCAN_eV": -0.11}], "in_r²SCAN": {"bader_charge_without_and_with_the_hole_e": [0.44, 0.11], "correction_for_the_hole's_images_already_included_eV": 0.0}}], "agreement_of_the_functionals": {"shifts_whose_sign_they_agree_on": 2, "shifts_whose_sign_they_disagree_on": 0, "their_mean_span": "0.18 eV, or 4% of the shifts' mean size"}, "clean_face's_top_atoms'_binding_energies_in_r²SCAN_eV": ["Ru bonded to 3 H and 9 Ru, 0.0 Å deep: 279.77", "Ru bonded to 12 Ru, 2.1 Å deep: 280.10"], "structure": {"about": "In Å, with z along the outward normal. The atoms with lines are numbered, and the rest of the species and the slab's nearest atoms follow.", "cell_ang": [[10.788, 0.0, 0.0], [-5.394, 9.343, 0.0], [0.0, 0.0, 19.0]], "atoms": ["F1 0.00 0.00 0.00", "Ru2 0.02 -0.01 -1.99", "H -1.63 -0.97 -0.95", "H 0.02 1.90 -0.95", "H 1.64 -0.95 -0.96", "Ru -1.33 0.76 -4.11", "Ru 0.02 -1.56 -4.11", "Ru 1.36 0.76 -4.11", "Ru -1.33 2.33 -2.02", "Ru -2.68 -0.02 -2.02", "Ru 1.38 -2.35 -2.03", "Ru 2.72 -0.02 -2.03", "Ru 1.37 2.34 -2.02", "Ru -1.34 -2.35 -2.02", "H -2.64 1.53 -0.97", "H 0.02 -3.08 -0.98", "H 2.67 1.52 -0.98"]}, "run_times": ["the ground state of a slab in VASP, in PBEsol and then RPBE and then r²SCAN (81 atoms): 2,211 s on 16 vCPUs (AMD EPYC).", "a core hole of a slab in VASP, in PBEsol and then RPBE and then r²SCAN, 2 runs (81 atoms): 1,090 to 3,699 s each on 16 vCPUs (AMD EPYC, Intel Xeon)."]}